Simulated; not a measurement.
{"formula": "BaSr2CrF8", "space_group": "P-1", "property": "refractive index and optical absorption", "method": {"name": "r²SCAN+U by independent particles, moved to HSE06's gap, without excitons, local fields, phonons or spin–orbit coupling", "program": "dft", "known_error": "We have no test on magnets, and in our tests on 54 other crystals with direct gaps over 1.2 eV, it missed the refractive index measured below the gap by 3% on average."}, "notes": ["In a magnet one shift for all transitions is crude, and those within an ion's own shell, which colour many such crystals, are missing.", "The onsets share the error of HSE06's gap. In our tests on 44 magnetic insulators of 3d metals, HSE06 missed the measured gap, mostly an edge of absorption, by 0.7 eV on average, and was usually too wide.", "The remaining notes are on the crystal's structure and ground state.", "In our tests on five chlorides and bromides, the gap in r²SCAN with a U was up to 1.5 eV too narrow. We have tested no fluoride, whose gap may be several eV too narrow.", "r²SCAN+U can choose the wrong magnetic order, or give one to a crystal that really has none."], "caution": "Some of these results are doubtful; see the notes after them.", "structure": {"cell": {"a": 4.206, "b": 5.791, "c": 8.183, "alpha": 84.85, "beta": 88.72, "gamma": 84.75}, "sites": [["Ba", "1a", 0, 0, 0], ["Sr", "2i", 0.4934, 0.4789, 0.2617], ["Cr", "1b", 0, 0, 0.5], ["F", "2i", 0.0323, 0.3171, 0.7547], ["F", "2i", 0.0517, 0.1885, 0.2885], ["F", "2i", 0.3889, 0.7734, 0.478], ["F", "2i", 0.4842, 0.2676, 0.0128]], "relaxed_in": "r²SCAN+U (U = 1 eV on Cr)", "starting_structure": "a calculated one from the Alexandria database"}, "values": {"refractive_index_at_long_wavelengths": 1.48, "electronic_permittivity": 2.2, "refractive_index_at_589_nm": 1.49, "refractive_index_at_589_nm_by_polarisation": {"at 42° from c": 1.49, "at 49° from a": 1.49, "at 42° from a": 1.5}, "birefringence_at_long_wavelengths": 0.014, "birefringence_at_589_nm": 0.014, "abbe_number": 86, "onset_of_direct_absorption_at_1_per_μm_eV": 4.95, "onset_above_band_gap_eV": 0.23, "onset_of_direct_absorption_at_10_per_μm_eV": 9.08, "direct_absorption_at_589_nm_per_μm": 0, "efficiency_of_an_ideal_solar_cell_0.5_μm_thick_by_direct_absorption_percent": 0.0}, "ground_state": {"method": "r²SCAN+U", "program": "dft", "energy_above_hull_meV_per_atom": 80, "magnetic_order": "ferromagnetic", "kind_of_order_is_decided_in_this_method": false}, "notes_on_the_results": {"notes": ["Every transition is moved up by 1.68 eV, which makes the least direct gap 4.92 eV, as in HSE06. The band gap in HSE06 is 4.72 eV, and without a phonon or the flip of a spin nothing is absorbed between the two.", "The transition across r²SCAN+U's least direct gap, at Γ, is forbidden or nearly so: its Kane energy 2|p|²/m is under 0.01 eV. No transition at that point up to 3.0 eV higher has a mean Kane energy of 1 eV.", "Some polarisation reaches 1 per μm at 4.92 eV, but from 5.42 to 5.98 eV none does, and only at 7.22 eV do they all. The first polarisation lies at 11° from a and the last at 37° from a, 47° apart. In between, the strongest absorption falls back to 0.00 per μm, at 5.16 eV.", "Up to 12 eV, the mean ε₂, smoothed by 0.1 eV, has a peak of 1.2 at 10.4 eV.", "A weaker band lies below the main absorption, and the onset at 1 per μm may be either's.", "The remaining notes are on the crystal's structure and ground state.", "The lowest calculated mixture of competing phases rests on the fitted energy of Cr, with which that metal's compounds are usually off by 0.1 eV for each of its atoms, and seldom by over 0.3. Alloys and other metal-rich compounds of Cr are left out in r²SCAN+U, and one of them might lower the mixture.", "The magnetic order is undecided, since the lowest states are too close to rank with confidence."]}, "run_times": {"this_property": ["HSE06 single point with band energies (12 atoms, 30 k-points, bands at 7 k-points, spin-polarised): 27 s on 16 vCPUs (AMD EPYC).", "r²SCAN+U single point with independent-particle optics (12 atoms, 240 k-points, 120-point k-mesh for the optics, 113 bands, k·p interpolation between the k-points, spin-polarised): 50 s on 16 vCPUs (AMD EPYC).", "r²SCAN+U single point with independent-particle optics (12 atoms, 240 k-points, 1 k-point for the optics, 41 empty bands, spin-polarised): 52 s on 16 vCPUs (AMD EPYC).", "Together these used 34 vCPU-minutes."]}}